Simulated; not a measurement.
{"formula": "ZnInAlF6", "space_group": "Imma", "property": "Seebeck coefficient against doping and temperature", "of": {"carriers": "holes"}, "method": {"name": "Boltzmann equation at a constant relaxation time, on r²SCAN's bands with spin–orbit coupling", "program": "The DFT code and BoltzTraP2 26.3.1", "known_error": "In our only tests with gaps over 1 eV in r²SCAN, on three oxides and TiCoSb, whose gaps reach 2.2 eV, it fell short of all 14 measured coefficients, typically by a third."}, "notes": ["BoltzTraP2 interpolated the bands from 129 k-points that symmetry leaves distinct, and misses further points near the edges by about 1 meV.", "Each mass is that of one parabolic band with as many holes and the same conductivity or Seebeck coefficient.", "The values without an axis are for grains of all orientations side by side.", "While one sign of carrier conducts, the coefficient depends on how the relaxation time changes with energy, and not on its length. The second set of values has scattering in proportion to the density of states, which in doped crystals missed measurements by more, nearly always falling short, and sometimes had the wrong sign.", "Doping only moves the Fermi level in the static crystal's bands, which is crude at 10²¹ per cm³. Phonon drag and polarons are left out, and whether the crystal can be so doped or so heated isn't calculated.", "The remaining notes are on the crystal's structure and ground state.", "The gap of a halide in r²SCAN is typically 25 to 35% too narrow, by our tests."], "caution": "Some of these results are doubtful; see the notes after them.", "structure": {"cell": {"a": 7.051, "b": 7.157, "c": 10.034}, "sites": [["Zn", "4a", 0, 0, 0], ["In", "4e", 0, 0.25, 0.6594], ["Al", "4c", 0.25, 0.25, 0.25], ["F", "4e", 0, 0.25, 0.2958], ["F", "4e", 0, 0.25, 0.9063], ["F", "16j", 0.2085, 0.0708, 0.1286]], "relaxed_in": "r²SCAN", "starting_structure": "a calculated one from the Alexandria database"}, "values": {"net_doping_per_cm3": [1e+18, 1e+19, 1e+20, 1e+21], "seebeck_coefficient_microvolt_per_K": {"300 K": [774, 575, 377, 175], "600 K": [803, 605, 406, 203], "900 K": [826, 627, 429, 228]}, "seebeck_coefficient_with_scattering_by_density_of_states_microvolt_per_K": {"300 K": [776, 578, 380, 186], "600 K": [833, 635, 436, 238], "900 K": [871, 673, 474, 276]}, "seebeck_coefficient_by_axis_microvolt_per_K": {"a": {"300 K": [778, 580, 382, 180], "600 K": [806, 607, 408, 205], "900 K": [823, 625, 426, 224]}, "b": {"300 K": [758, 560, 361, 160], "600 K": [797, 599, 400, 199], "900 K": [839, 641, 443, 247]}, "c": {"300 K": [770, 572, 373, 170], "600 K": [798, 599, 400, 197], "900 K": [823, 625, 426, 226]}}, "conductivity_over_relaxation_time_1e18_per_ohm_m_s": {"300 K": [0.0032, 0.032, 0.32, 3.1], "600 K": [0.0027, 0.027, 0.27, 2.6], "900 K": [0.0023, 0.023, 0.23, 2.2]}, "conductivity_over_relaxation_time_by_axis_1e18_per_ohm_m_s": {"a": {"300 K": [0.0065, 0.065, 0.65, 6.4], "600 K": [0.0056, 0.056, 0.56, 5.4], "900 K": [0.0049, 0.049, 0.48, 4.6]}, "b": {"300 K": [0.0017, 0.017, 0.17, 1.6], "600 K": [0.0013, 0.013, 0.13, 1.2], "900 K": [0.0011, 0.011, 0.11, 1.1]}, "c": {"300 K": [0.0015, 0.015, 0.15, 1.5], "600 K": [0.0012, 0.012, 0.12, 1.2], "900 K": [0.001, 0.01, 0.1, 0.98]}}, "fermi_level_below_the_valence_band_top_eV": {"300 K": [-0.18, -0.12, -0.06, 0.01], "600 K": [-0.4, -0.28, -0.16, -0.03], "900 K": [-0.63, -0.45, -0.27, -0.08]}, "conductivity_mass_in_electron_masses": {"300 K": [8.7, 8.7, 8.7, 9.0], "600 K": [10, 10, 11, 11], "900 K": [12, 12, 12, 13]}, "seebeck_mass_in_electron_masses": {"300 K": [8.8, 8.8, 8.7, 7.7], "600 K": [5.5, 5.5, 5.4, 4.9], "900 K": [4.4, 4.4, 4.3, 4.1]}, "highest_power_factor_over_relaxation_time_1e10_W_per_m_K2_s": {"300 K": 9.7, "600 K": 11, "900 K": 12}, "doping_at_that_power_factor_per_cm3": {"300 K": 9e+20, "600 K": 1e+21, "900 K": 1e+21}, "seebeck_coefficient_at_that_power_factor_microvolt_per_K": {"300 K": 186, "600 K": 203, "900 K": 228}, "gap_of_these_bands_eV": 4.3}, "ground_state": {"method": "r²SCAN", "program": "dft", "energy_above_hull_meV_per_atom": 15, "magnetic_order": "none"}, "notes_on_the_results": {"notes": ["The holes are so heavy that they may hop rather than move in bands, which the calculation assumes.", "The bands have a gap of 4.30 eV, against a gap of 4.33 eV without spin–orbit coupling.", "Within 0.3 eV of their top, the valence bands have maxima at a point near k = (0, 0.67, 0) (one valley). Here k is in the reciprocal axes of the conventional cell. Valleys with a barrier of under 15 meV between them count as one.", "The highest power factor is sought among the dopings of 10¹⁷ to 10²¹ per cm³ that give the coefficient the carriers' own sign, and leave the Fermi level within 0.5 eV of the gap. At 600 and 900 K it is still rising at one of those limits."]}, "run_times": {"this_property": ["r²SCAN+SOC single point with band energies, 3 runs (18 atoms, 48 k-points): from 6 s (bands at 5 k-points) to 51 s (bands at 127 k-points) on 16 vCPUs, summing to 79 s.", "BoltzTraP2, band interpolation and Boltzmann transport (18 atoms, 6 bands, 129 irreducible k-points): 4 s on 4 vCPUs (AMD EPYC).", "BoltzTraP2, band interpolation and search for valleys (18 atoms, 6 bands, 129 irreducible k-points): 2 s on 4 vCPUs (AMD EPYC).", "Together these used 21 vCPU-minutes."]}}